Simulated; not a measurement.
{"property": "hyperfine couplings of a paramagnetic defect, as ESR and ENDOR would see them", "host": "wurtzite GaN", "formula": "GaN", "defect": "Mn on a site of Ga next to Si on a site of Ga", "symbol": "Mn_Ga–Si_Ga", "charge": 0, "spin_S": "5/2", "method": "Every coupling is calculated by DFT, and not measured, in the plane-wave PAW program VASP 6.6.1 (a patched build), with the tensors as in Szász, Hornos, Marsman and Gali (Phys. Rev. B 88, 075202). Each is under its method's name: the screened hybrid HSE06; DD-PBE0, an unscreened hybrid with a share of 1/ε∞ = 0.184 of exact exchange (with ε∞ from r²SCAN in our DFT code); the meta-GGA r²SCAN; or the GGA PBEsol. With less exact exchange a trapped carrier tends to spread further. The cell has 156 sites, on r²SCAN's lattice from our DFT code, with the Γ point alone, a cutoff of 405 eV and the PAW files Ga_d_GW, Mn_pv, N and Si_GW. The starting structure and the spin came from an earlier search over sites, shapes and spins, in r²SCAN and HSE06 in our DFT code. HSE06 relaxed it at that spin, aiming at forces under 0.05 eV/Å. Each method was then made self-consistent at that one structure and spin, from HSE06's orbitals. To show the one k-point's error, which is probably smaller in the hybrids, PBEsol was also run on a 2×2×2 Monkhorst–Pack mesh. The contact term includes VASP's perturbative term for the core's polarisation at Mn and N, which VASP finds with a GGA's potential in every method. It leaves out the frozen core's polarisation at Ga and Si. No zero-field splitting is given, since this method can't give one for spins on heavier atoms or on separate anions. The calculation is scalar-relativistic, with no spin–orbit coupling, and so has no g shift and no orbital term. It has no vibrations either. Nuclear spins, moments and abundances are from EasySpin's table, after Stone (IAEA INDC(NDS)-0658 and 0650).", "lab_check": "For transition-metal guests' own nuclei, the method missed its check against 28 measured couplings: HSE06's median error in a coupling's size was 39%, with 8 within 30%. DD-PBE0's was 39%, r²SCAN's 51% and PBEsol's 48%. Even the 16 d³ and d⁵ ions of V to Fe, which have little orbital moment, were all too small in size in HSE06, by 30 to 57%. The 5 d⁷ and d⁸ ions of Co, Ni and Cu, whose orbital term is left out, were all too large, by 15 to 216%. For nuclei other than transition-metal guests' own, the method passed its check against 73 measured couplings of 45 centres: HSE06's median error in a coupling's size was 7%, with 65 within 30%. DD-PBE0's was 7%, r²SCAN's 10% and PBEsol's 19%. HSE06's median error in 16 measured quadrupole couplings' sizes was 8%, and 58 of 71 centres had the point group of their source's model. Signs weren't checked, and many of the measured values were read from abstracts or from others' tables. Another 8 measured centres have no finished calculation.", "known_error": "In tests in HSE06 on a few centres, the largest coupling of the atom with the most spin changed by up to 7% in a cell twice as large (5 centres, in SiC, AlN, Si₃N₄ and HfO₂), by up to 3% with a higher cutoff and finer grids (9 centres), and by under 1% when relaxed further (10). In the first two of those tests, weaker couplings changed by up to 11% and 6%. All of those were at the Γ point. For five more centres in smaller cells of InGaZnO₄, In₂O₃ and ZnO, three of them at a mean-value point, the higher cutoff and finer grids changed none by over 4%. In narrower gaps the spin reaches further, and the errors are larger: for Se⁺ in Si, in PBEsol, 512 sites on a mesh changed the nearest Si's coupling by about 20%, and a weaker one by over a factor of two. Each PAW file was tested on a few small radicals or free ions, against all-electron X2C in PySCF in the same functional, with the coupling's operator by our own code. Each isotope below has VASP's error in a for the worst test with s-like spin, and for the worst with pure p or d spin, whose a comes from polarisation alone, where there was such a test. Those errors are percentages of the all-electron HSE06 value, and a positive one lies on the side away from zero. With p or d spin, much of r²SCAN's and PBEsol's difference from HSE06 in a is this error in the core's treatment, so b and the atoms' spins compare the functionals more fairly. The field gradients weren't tested in that way. Quadrupole couplings of B, Zn, Ga, Ge and In may be somewhat off. Searching 61 defects again, with three times the random moves, found a lower state at 7 of their 183 stable charges (4%).", "definitions": "Couplings are for H = S·A·I, with the state's whole spin S, and include the sign of the isotope's magnetic moment. The isotropic part a is the contact term. The axial part b is half of the dipolar principal value of largest size, so an axial tensor has a + 2b along its axis and a − b across it. At g = 2, 28.0 MHz splits a line by 1 mT. Vzz is the electric field gradient's principal value of largest size, and η is |Vxx − Vyy|/|Vzz|. In the methods other than HSE06, b and Vzz are from the principal values whose axes lie nearest to HSE06's. An atom's spin is the net spin, in electrons, of all the space that is nearer to it than to any other atom, so a vacancy's is shared among its neighbours. The parts by angular momentum are those within its PAW sphere, which misses much of a diffuse orbital and can take in some of a neighbour's. Places are in Å from the defect's middle. They and the axes are in the Cartesian frame of the primitive cell below. A small v is a vacancy.", "notes": ["Spin lies in the d shell of Mn. Except in high-spin d⁵ and octahedral d³, the missing orbital term can change its couplings by up to a factor of three, or even their sign."], "structure_in_HSE06": {"in_words": "One Mn lies on a 4-fold site of Ga, with 4 N at 2.07 to 2.13 Å. One Si lies on a 4-fold site of Ga, with 4 N at 1.74 to 1.79 Å. Those two atoms are 3.18 Å apart.", "atoms_as_element_x_y_z_spin": ["Mn 0.00 -0.92 1.30 4.57", "Si 0.00 0.92 -1.30 0.01", "N 0.00 1.03 0.44 0.06", "N 1.46 1.75 -1.90 0.00", "N -1.47 1.75 -1.90 0.00", "N 0.00 -0.77 -1.87 0.01", "N -1.69 -1.91 0.63 0.07", "N 1.69 -1.91 0.63 0.07", "N 0.00 -0.94 3.36 0.06"]}, "spin_on_all_atoms_by_element": {"HSE06": {"Ga": 0.1, "Mn": 4.57, "N": 0.31, "Si": 0.01}, "DD-PBE0": {"Ga": 0.11, "Mn": 4.53, "N": 0.34, "Si": 0.01}, "r²SCAN": {"Ga": 0.12, "Mn": 4.49, "N": 0.38, "Si": 0.01}, "PBEsol": {"Ga": 0.16, "Mn": 4.36, "N": 0.47, "Si": 0.01}, "PBEsol on the mesh": {"Ga": 0.17, "Mn": 4.36, "N": 0.47, "Si": 0.01}}, "isotopes": {"⁵⁵Mn": {"I": "5/2", "γ/2π_MHz/T": 10.529, "Q_barn": 0.33, "natural_abundance_percent": 100.0, "tests_on_radicals": {"with pure d spin": {"all_electron_a_in_HSE06_MHz": -291, "VASP's_error_percent": {"HSE06": -9, "r²SCAN": 13, "PBEsol": 0}}}}, "²⁹Si": {"I": "1/2", "γ/2π_MHz/T": -8.465, "natural_abundance_percent": 4.6832, "tests_on_radicals": {"with s-like spin": {"all_electron_a_in_HSE06_MHz": -416, "VASP's_error_percent": {"HSE06": 1, "r²SCAN": -5, "PBEsol": 2}}, "with pure p spin": {"all_electron_a_in_HSE06_MHz": -145, "VASP's_error_percent": {"HSE06": 3, "r²SCAN": -15, "PBEsol": 8}}, "VASP's_error_in_b_in_HSE06_percent": -1}}, "⁶⁹Ga": {"I": "3/2", "γ/2π_MHz/T": 10.248, "Q_barn": 0.171, "natural_abundance_percent": 60.108, "tests_on_radicals": {"with s-like spin": {"all_electron_a_in_HSE06_MHz": 1783, "VASP's_error_percent": {"HSE06": -1, "r²SCAN": -3, "PBEsol": 0}}, "with pure p spin": {"all_electron_a_in_HSE06_MHz": -310, "VASP's_error_percent": {"HSE06": 22, "r²SCAN": 31, "PBEsol": 5}}, "VASP's_error_in_b_in_HSE06_percent": -2}}, "¹⁴N": {"I": "1", "γ/2π_MHz/T": 3.078, "Q_barn": 0.02044, "natural_abundance_percent": 99.632, "tests_on_radicals": {"with s-like spin": {"all_electron_a_in_HSE06_MHz": 127, "VASP's_error_percent": {"HSE06": 2, "r²SCAN": 13, "PBEsol": 5}}, "with pure p spin": {"all_electron_a_in_HSE06_MHz": 26.2, "VASP's_error_percent": {"HSE06": 6, "r²SCAN": 67, "PBEsol": 22}}, "VASP's_error_in_b_in_HSE06_percent": 3}}}, "about_the_shells": "No symmetry was imposed on the runs. The approximate point group has those of the crystal's operations that keep the nearby atoms within 0.07 Å (0.2 Å in a flexible network, if its bonds match), and the main spins and their couplings within 15%, in HSE06 or on a mesh if one was run. Spins and tensors are averaged over it, since the supercell and its k-point often have less symmetry than the defect. Where they split like nuclei by more than that, the group found is too low. A shell is the nuclei of one element that lie about as far from the defect's middle and whose principal values match within about 5% of the largest, by symmetry or by chance. Its values are their mean, and its place, neighbours and axis are those of one of them. Only the defect's own atoms, those with the most spin and the most strongly coupled are given, and none that lies nearly as close to the defect's image in the next cell. The values are for one frozen structure, whose spin can be gathered on fewer atoms than ESR finds. A real centre that hops or tunnels between like distortions shows their average, and one on another of the host's sites may differ.", "approximate_point_group": "Cs", "shells": [{"nucleus": "⁵⁵Mn", "count": 1, "role": "the defect's own and the one with the most spin in HSE06", "place_Å": "0.00 -0.92 1.30", "neighbours": "4 N at 2.07 to 2.13 Å", "spin_on_each_atom": {"HSE06": 4.574, "DD-PBE0": 4.534, "r²SCAN": 4.487, "PBEsol": 4.357, "PBEsol on the mesh": 4.356}, "spin_in_its_sphere_in_HSE06": {"s": 0.028, "p": 0.07, "d": 4.31}, "isotropic_a_MHz": {"HSE06": -108, "DD-PBE0": -103, "r²SCAN": -74.4, "PBEsol": -85.1, "PBEsol on the mesh": -84.9}, "core's_part_of_a_in_HSE06_MHz": -225, "axial_b_MHz": {"HSE06": -1.06, "DD-PBE0": -1.02, "r²SCAN": -1.04, "PBEsol": -0.84, "PBEsol on the mesh": -0.83}, "principal_values_in_HSE06_MHz": [-110, -107, -107], "axis_of_b_in_HSE06": "0.00 0.95 -0.32", "quadrupole_coupling_eQVzz/h_MHz": {"HSE06": 19.1, "DD-PBE0": 18.9, "r²SCAN": 18.5, "PBEsol": 17.9, "PBEsol on the mesh": 17.5}, "η_in_HSE06": 0.08}, {"nucleus": "²⁹Si", "count": 1, "role": "the defect's own", "place_Å": "0.00 0.92 -1.30", "from_the_nearest_atom_with_the_most_spin_Å": 3.18, "neighbours": "4 N at 1.74 to 1.79 Å", "spin_on_each_atom": {"HSE06": 0.008, "DD-PBE0": 0.009, "r²SCAN": 0.009, "PBEsol": 0.011, "PBEsol on the mesh": 0.011}, "spin_in_its_sphere_in_HSE06": {"s": 0.001, "p": 0.002, "d": 0.002}, "isotropic_a_MHz": {"HSE06": -2.71, "DD-PBE0": -2.89, "r²SCAN": -3.18, "PBEsol": -3.5, "PBEsol on the mesh": -3.59}, "axial_b_MHz": {"HSE06": -0.49, "DD-PBE0": -0.49, "r²SCAN": -0.48, "PBEsol": -0.47, "PBEsol on the mesh": -0.47}, "principal_values_in_HSE06_MHz": [-3.69, -2.34, -2.08], "axis_of_b_in_HSE06": "0.00 -0.49 0.87"}, {"nucleus": "⁶⁹Ga", "count": 2, "place_Å": "1.61 -1.85 -1.27", "from_the_nearest_atom_with_the_most_spin_Å": 3.17, "neighbours": "4 N at 1.90 to 2.03 Å", "spin_on_each_atom": {"HSE06": 0.007, "DD-PBE0": 0.008, "r²SCAN": 0.008, "PBEsol": 0.011, "PBEsol on the mesh": 0.011}, "spin_in_its_sphere_in_HSE06": {"s": 0.002, "p": 0.002, "d": 0.002}, "isotropic_a_MHz": {"HSE06": 9.05, "DD-PBE0": 9.8, "r²SCAN": 11.0, "PBEsol": 12.8, "PBEsol on the mesh": 12.7}, "axial_b_MHz": {"HSE06": 0.62, "DD-PBE0": 0.62, "r²SCAN": 0.6, "PBEsol": 0.65, "PBEsol on the mesh": 0.64}, "principal_values_in_HSE06_MHz": [10.3, 8.82, 8.05], "axis_of_b_in_HSE06": "-0.23 0.12 0.96", "quadrupole_coupling_eQVzz/h_MHz": {"HSE06": 17.2, "DD-PBE0": 17.0, "r²SCAN": 16.4, "PBEsol": 16.1, "PBEsol on the mesh": 16.0}, "η_in_HSE06": 0.78}, {"nucleus": "⁶⁹Ga", "count": 2, "place_Å": "3.19 -0.96 1.30", "from_the_nearest_atom_with_the_most_spin_Å": 3.19, "neighbours": "4 N at 1.90 to 1.96 Å", "spin_on_each_atom": {"HSE06": 0.01, "DD-PBE0": 0.011, "r²SCAN": 0.011, "PBEsol": 0.015, "PBEsol on the mesh": 0.015}, "spin_in_its_sphere_in_HSE06": {"s": 0.002, "p": 0.003, "d": 0.003}, "isotropic_a_MHz": {"HSE06": 8.59, "DD-PBE0": 9.29, "r²SCAN": 10.4, "PBEsol": 12.0, "PBEsol on the mesh": 12.6}, "axial_b_MHz": {"HSE06": 0.59, "DD-PBE0": 0.6, "r²SCAN": 0.58, "PBEsol": 0.64, "PBEsol on the mesh": 0.62}, "principal_values_in_HSE06_MHz": [9.78, 8.41, 7.59], "axis_of_b_in_HSE06": "0.94 0.27 0.20", "quadrupole_coupling_eQVzz/h_MHz": {"HSE06": -11.3, "DD-PBE0": -11.1, "r²SCAN": -10.7, "PBEsol": -10.2, "PBEsol on the mesh": -10.2}, "η_in_HSE06": 0.37}, {"nucleus": "⁶⁹Ga", "count": 1, "place_Å": "0.00 0.89 3.91", "from_the_nearest_atom_with_the_most_spin_Å": 3.18, "neighbours": "4 N at 1.91 to 1.96 Å", "spin_on_each_atom": {"HSE06": 0.009, "DD-PBE0": 0.01, "r²SCAN": 0.01, "PBEsol": 0.013, "PBEsol on the mesh": 0.013}, "spin_in_its_sphere_in_HSE06": {"s": 0.002, "p": 0.003, "d": 0.002}, "isotropic_a_MHz": {"HSE06": 8.27, "DD-PBE0": 8.88, "r²SCAN": 10.2, "PBEsol": 11.1, "PBEsol on the mesh": 12.1}, "axial_b_MHz": {"HSE06": 0.63, "DD-PBE0": 0.64, "r²SCAN": 0.64, "PBEsol": 0.7, "PBEsol on the mesh": 0.68}, "principal_values_in_HSE06_MHz": [9.52, 8.04, 7.24], "axis_of_b_in_HSE06": "0.00 0.85 0.53", "quadrupole_coupling_eQVzz/h_MHz": {"HSE06": -11.1, "DD-PBE0": -10.9, "r²SCAN": -10.5, "PBEsol": -10.0, "PBEsol on the mesh": -10.1}, "η_in_HSE06": 0.3}, {"nucleus": "⁶⁹Ga", "count": 2, "place_Å": "1.60 -3.70 1.30", "from_the_nearest_atom_with_the_most_spin_Å": 3.2, "neighbours": "4 N at 1.91 to 1.96 Å", "spin_on_each_atom": {"HSE06": 0.009, "DD-PBE0": 0.01, "r²SCAN": 0.01, "PBEsol": 0.013, "PBEsol on the mesh": 0.013}, "spin_in_its_sphere_in_HSE06": {"s": 0.002, "p": 0.003, "d": 0.003}, "isotropic_a_MHz": {"HSE06": 7.96, "DD-PBE0": 8.6, "r²SCAN": 9.7, "PBEsol": 11.2, "PBEsol on the mesh": 11.8}, "axial_b_MHz": {"HSE06": 0.58, "DD-PBE0": 0.59, "r²SCAN": 0.57, "PBEsol": 0.62, "PBEsol on the mesh": 0.61}, "principal_values_in_HSE06_MHz": [9.12, 7.75, 7.0], "axis_of_b_in_HSE06": "-0.25 0.95 -0.19", "quadrupole_coupling_eQVzz/h_MHz": {"HSE06": -10.8, "DD-PBE0": -10.6, "r²SCAN": -10.2, "PBEsol": -9.75, "PBEsol on the mesh": -9.78}, "η_in_HSE06": 0.32}, {"nucleus": "⁶⁹Ga", "count": 2, "place_Å": "1.59 -1.86 3.90", "from_the_nearest_atom_with_the_most_spin_Å": 3.19, "neighbours": "4 N at 1.91 to 1.97 Å", "spin_on_each_atom": {"HSE06": 0.007, "DD-PBE0": 0.008, "r²SCAN": 0.009, "PBEsol": 0.011, "PBEsol on the mesh": 0.011}, "spin_in_its_sphere_in_HSE06": {"s": 0.002, "p": 0.003, "d": 0.002}, "isotropic_a_MHz": {"HSE06": 7.82, "DD-PBE0": 8.44, "r²SCAN": 9.79, "PBEsol": 10.8, "PBEsol on the mesh": 11.2}, "axial_b_MHz": {"HSE06": 0.63, "DD-PBE0": 0.64, "r²SCAN": 0.64, "PBEsol": 0.69, "PBEsol on the mesh": 0.69}, "principal_values_in_HSE06_MHz": [9.08, 7.55, 6.84], "axis_of_b_in_HSE06": "0.74 -0.43 0.52", "quadrupole_coupling_eQVzz/h_MHz": {"HSE06": -11.2, "DD-PBE0": -11.0, "r²SCAN": -10.7, "PBEsol": -10.2, "PBEsol on the mesh": -10.2}, "η_in_HSE06": 0.21}, {"nucleus": "¹⁴N", "count": 2, "place_Å": "1.69 -1.91 0.63", "from_the_nearest_atom_with_the_most_spin_Å": 2.07, "neighbours": "3 Ga at 1.90 to 1.91 Å and 1 Mn at 2.07 Å", "spin_on_each_atom": {"HSE06": 0.065, "DD-PBE0": 0.071, "r²SCAN": 0.079, "PBEsol": 0.095, "PBEsol on the mesh": 0.093}, "spin_in_its_sphere_in_HSE06": {"s": 0.002, "p": 0.019}, "isotropic_a_MHz": {"HSE06": 1.2, "DD-PBE0": 1.26, "r²SCAN": 2.27, "PBEsol": 1.24, "PBEsol on the mesh": 1.28}, "core's_part_of_a_in_HSE06_MHz": -0.32, "axial_b_MHz": {"HSE06": 0.34, "DD-PBE0": 0.36, "r²SCAN": 0.39, "PBEsol": 0.42, "PBEsol on the mesh": 0.42}, "principal_values_in_HSE06_MHz": [1.88, 0.9, 0.81], "axis_of_b_in_HSE06": "0.82 -0.46 -0.33", "quadrupole_coupling_eQVzz/h_MHz": {"HSE06": -1.54, "DD-PBE0": -1.51, "r²SCAN": -1.48, "PBEsol": -1.34, "PBEsol on the mesh": -1.34}, "η_in_HSE06": 0.16}], "agreement_between_methods": {"about": "Each is against HSE06. The overlap is 1 − Σ|s − s′|/Σ(|s| + |s′|) over all atoms, and is 1 where their spins are the same. The counts and the mean are over the shells above that have a principal value of 5 MHz or more in HSE06, and the mean is of the changes' sizes, in the principal value whose axis lies nearest to that of HSE06's largest.", "DD-PBE0": {"overlap_of_the_atoms'_spins": 0.99, "shells_with_the_same_sign_of_a": "6 of 6", "same_strongest_shell": true, "mean_change_in_the_largest_principal_value_percent": 7}, "r²SCAN": {"overlap_of_the_atoms'_spins": 0.98, "shells_with_the_same_sign_of_a": "6 of 6", "same_strongest_shell": true, "mean_change_in_the_largest_principal_value_percent": 21}, "PBEsol": {"overlap_of_the_atoms'_spins": 0.96, "shells_with_the_same_sign_of_a": "6 of 6", "same_strongest_shell": true, "mean_change_in_the_largest_principal_value_percent": 33}}, "host_crystal": {"space_group": "P6_3mc", "primitive_cell_Å": ["3.1839 0.0000 0.0000", "-1.5920 2.7574 0.0000", "0.0000 0.0000 5.1846"], "supercell_matrix": [[3, -1, 1], [-2, -3, 2], [1, -2, -2]], "nearest_image_Å": 12.6}, "run_times": ["a rough start in PBEsol or PBEsol+U, an HSE06 relaxation, and the couplings in HSE06 and then in the three other methods, and in PBEsol on a mesh, in VASP (156 atoms): 5,742 s on 32 vCPUs (AMD EPYC)."]}